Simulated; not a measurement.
{"formula": "GaSiAsSe", "space_group": "P3m1", "property": "band gap under pressure", "method": {"name": "r²SCAN+rVV10, from cells of slightly less and more volume with the shape and atoms relaxed, at 0 K", "program": "dft", "known_error": "In our tests of r²SCAN on nine mostly stiff crystals without moments, the gap's dE/d ln V was on average 1.0 eV from the measured one and its dE/dP 7 meV per GPa, though a soft crystal's error per GPa can be many times that."}, "notes": ["Its molecules, chains or layers are only weakly bound to one another, so the modulus, and any slope per GPa, is rough."], "caution": "Some of these results are doubtful; see the notes after them.", "values": {"gap_slope_with_pressure_meV_per_GPa": null, "gap_slope_with_log_volume_eV": null, "least_direct_gap_slope_with_log_volume_eV": null, "hydrostatic_bulk_modulus_GPa": 24.6}, "structure": {"cell": {"a": 3.72, "c": 7.941}, "sites": [["Ga", "1a", 0, 0, 0], ["Si", "1a", 0, 0, 0.2999], ["As", "1b", "1/3", "2/3", 0.4336], ["Se", "1c", "2/3", "1/3", 0.8538]], "relaxed_in": "r²SCAN+rVV10", "starting_structure": "a calculated one from the Alexandria database"}, "ground_state": {"method": "r²SCAN+rVV10", "program": "dft", "energy_above_hull_meV_per_atom": 39, "band_gap_eV": 1.04, "magnetic_order": "none"}, "notes_on_the_results": {"notes": ["With 2% less and more volume (steps of 0.02 in ln V), and the shape and atoms relaxed, the pressure changes by +0.55 and −0.43 GPa, which is a bulk modulus of 24.6 GPa. Each 1% of volume changes a by 0.09% and c by 0.82%.", "The r²SCAN+rVV10 gap changes by −171 meV when squeezed and by +153 meV when stretched. Those make no single slope. The squeezed side alone gives a dE/d ln V of 8.56 eV and the stretched side 7.64, and neither counts as a result.", "The least direct gap changes by −82 meV when squeezed and by +73 meV when stretched. Those make no single slope. The squeezed side alone gives a dE/d ln V of 4.08 eV and the stretched side 3.67, and neither counts as a result.", "The remaining notes are on the crystal's structure and ground state.", "At its size, the gap in r²SCAN+rVV10 is typically 20 to 40% too narrow, by our tests, and can be under half the real one."]}, "run_times": {"this_property": ["r²SCAN+rVV10 relaxation in a fixed cell, 5 runs (4 atoms, 500 k-points): from 12 s (1 step) to 26 s (6 steps) on 4 vCPUs (AMD EPYC), summing to 92 s.", "r²SCAN+rVV10 single point with band energies, 3 runs (4 atoms, 108 k-points, bands at 52 k-points): 8 to 9 s each on 4 vCPUs (AMD EPYC), summing to 26 s.", "Together these used 7.9 vCPU-minutes."]}}